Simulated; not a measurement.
{"formula": "Fe2O3", "space_group": "R-3c", "property": "infrared spectrum", "method": {"name": "PBEsol+U (U = 3.5 eV on Fe), from the harmonic vibrations at Γ and the Born charges", "program": "dft", "known_error": "In our tests of r²SCAN on 200 measured infrared and Raman lines of 41 crystals, half of the frequencies were within 1.6% and nine in ten within 7%, soft ones worst, but no intensity was compared with a measurement; none of those tests was in PBEsol+U."}, "notes": ["By symmetry, the optical modes are 2A1g + 5Eg, seen in Raman spectra alone; 2A2u + 4Eu, seen in infrared spectra alone; and 2A1u + 3A2g, seen in neither.", "The lines are at their harmonic, transverse frequencies. Stability away from Γ wasn't calculated. Only some are described one by one, mostly the strongest. Intensities are areas, averaged over directions and for a mole of the formula as it's written. A relative one has the largest as 100, and is null where symmetry forbids the line. Brackets give the direction of the field that is absorbed. Only the main shares of the kinetic energy are given. A line with no motion named may still stretch bonds.", "The remaining notes are on the crystal's structure and ground state.", "In our tests on oxides, the gap in r²SCAN with a U missed measured ones by 0.5 eV on average, and was about as often too wide as too narrow.", "r²SCAN+U can choose the wrong magnetic order, or give one to a crystal that really has none."], "structure": {"cell": {"a": 5.048, "c": 13.784}, "sites": [["Fe", "12c", 0, 0, 0.145], ["O", "18e", 0.3055, 0, 0.25]], "relaxed_in": "r²SCAN+U (U = 2.5 eV on Fe)", "starting_structure": "a measured one from the Crystallography Open Database"}, "values": {"infrared_active_lines": 6, "strongest_line_cm-1": 276, "its_intensity_km_per_mol": 2146, "total_intensity_km_per_mol": 5676, "highest_polar_longitudinal_frequency_cm-1": 619, "lines": [{"frequency_cm-1": 167, "symmetry": "A2g", "relative_intensity": null, "raman_active": false, "kinetic_energy": "Fe 99%"}, {"frequency_cm-1": 223, "symmetry": "Eu (⊥ c)", "relative_intensity": 6, "raman_active": false, "kinetic_energy": "Fe 88%"}, {"frequency_cm-1": 276, "symmetry": "Eu (⊥ c)", "relative_intensity": 100, "raman_active": false, "kinetic_energy": "O 70%, Fe 30%"}, {"frequency_cm-1": 294, "symmetry": "A2u (∥ c)", "relative_intensity": 38, "raman_active": false, "kinetic_energy": "O 75%, Fe 25%"}, {"frequency_cm-1": 414, "symmetry": "Eu (⊥ c)", "relative_intensity": 59, "raman_active": false, "kinetic_energy": "O 95%", "motion": "stretches Fe–O"}, {"frequency_cm-1": 501, "symmetry": "Eu (⊥ c)", "relative_intensity": 32, "raman_active": false, "kinetic_energy": "O 92%", "motion": "stretches Fe–O"}, {"frequency_cm-1": 516, "symmetry": "A2u (∥ c)", "relative_intensity": 29, "raman_active": false, "kinetic_energy": "O 95%", "motion": "stretches Fe–O"}, {"frequency_cm-1": 633, "symmetry": "A2g", "relative_intensity": null, "raman_active": false, "kinetic_energy": "O 99%", "motion": "stretches Fe–O"}], "all_absorbing_lines_cm-1": [223, 276, 294, 414, 501, 516], "their_relative_intensities": [6, 100, 38, 59, 32, 29]}, "measured": ["The measured highest Raman-active phonon that isn't an LO mode is 614 cm⁻¹, by Raman spectroscopy, on a powder (Kirik et al., Materials, 2023).", "A measured frequency includes anharmonicity, which a harmonic one leaves out, and a mode that the measurement doesn't see can lie higher."], "ground_state": {"method": "r²SCAN+U", "program": "dft", "energy_above_hull_meV_per_atom": 0, "magnetic_order": "antiferromagnetic"}, "notes_on_the_results": {"notes": ["Perturbation theory here doesn't take r²SCAN+U with spin, so the crystal was relaxed again in PBEsol+U, with a U of 3.5 eV on Fe. These results are for that crystal, and the structure that is given is the one from which it began. The new cell is 0.8% smaller, and its gap on the k-mesh is 1.80 eV.", "The Born charges, as means over directions and each element's atoms, are 3.94 for Fe and −2.63 for O."]}, "run_times": {"this_property": ["PBEsol+U single point, 2 runs (10 atoms, spin-polarised): 3 s (108 k-points) and 18 s (432 k-points) on 4 vCPUs.", "PBEsol+U relaxation (10 atoms, 108 k-points, spin-polarised, 6 steps): 15 s on 4 vCPUs (AMD EPYC).", "PBEsol+U single point with band energies (10 atoms, 432 k-points, bands at 94 k-points, spin-polarised): 14 s on 16 vCPUs (Intel Xeon).", "PBEsol+U single point with band energies, 2 runs (10 atoms, 432 k-points, spin-polarised): 12 s (bands at 60 k-points) and 13 s (bands at 61 k-points) on 4 vCPUs (AMD EPYC).", "PBEsol+U DFPT Γ-point phonons, permittivity and Born charges with their ground state (10 atoms, 162 k-points, 648-point k-mesh for the field's response in a reduced basis, spin-polarised): 2.4 min on 16 vCPUs (AMD EPYC).", "Together these used 46 vCPU-minutes."]}}